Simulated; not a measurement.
{"formula": "Ta2Ni3S8", "space_group": "Pbam", "property": "electric field gradients and quadrupole couplings", "method": {"name": "r²SCAN", "program": "our DFT code", "known_error": "In our tests on 74 crystals, 83 quadrupole couplings of various elements lay typically 10% from the measured ones, and within 25% four times in five, though small ones can be far off."}, "notes": ["The gradients are for atoms at rest. Vzz is the tensor's principal value of largest size. A coupling is the size of eQVzz/h, for the isotope's tabulated quadrupole moment Q (Stone, IAEA, INDC(NDS)-0833, 2021). A site's number counts its element's sites in the structure's order.", "Spin–orbit coupling is left out, which can move the gradients at and beside Ta. In our tests it moved some heavy elements' by next to nothing, and Bi's in Bi₂Se₃ by over half."], "caution": "Some of these results are doubtful; see the notes after them.", "structure": {"cell": {"a": 10.36, "b": 14.264, "c": 3.327}, "sites": [["Ni", "2a", 0, 0, 0], ["Ni", "4g", 0.1484, 0.2681, 0], ["Ta", "4h", 0.1888, 0.8742, 0.5], ["S", "4g", 0.015, 0.8455, 0], ["S", "4g", 0.2122, -0.0002, 0], ["S", "4h", 0.0788, 0.3604, 0.5], ["S", "4h", 0.2321, 0.7086, 0.5]], "relaxed_in": "r²SCAN", "starting_structure": "a measured one from the Crystallography Open Database"}, "values": {"sites": {"Ni1": {"Vzz_1e21_V_per_m2": -10.3, "asymmetry": 0.26, "isotope": "61Ni", "quadrupole_coupling_size_MHz": 40.3, "highest_NQR_line_MHz": 20.4}, "Ni2": {"Vzz_1e21_V_per_m2": -6.97, "asymmetry": 0.48, "isotope": "61Ni", "quadrupole_coupling_size_MHz": 27.3, "highest_NQR_line_MHz": 14.2}, "Ta": {"Vzz_1e21_V_per_m2": -16.5, "asymmetry": 0.21, "isotope": "181Ta", "quadrupole_coupling_size_MHz": 1267, "highest_NQR_line_MHz": 270}, "S1": {"Vzz_1e21_V_per_m2": 4.93, "asymmetry": 0.7, "Vzz_axis": "towards a neighbouring Ni", "isotope": "33S", "quadrupole_coupling_size_MHz": 8.28, "highest_NQR_line_MHz": 4.46}, "S2": {"Vzz_1e21_V_per_m2": 6.32, "asymmetry": 0.32, "Vzz_axis": "at 22° to its shortest bond (to Ni)", "isotope": "33S", "quadrupole_coupling_size_MHz": 10.6, "highest_NQR_line_MHz": 5.39}, "S3": {"Vzz_1e21_V_per_m2": -6.44, "asymmetry": 0.66, "Vzz_axis": "towards a neighbouring Ta", "isotope": "33S", "quadrupole_coupling_size_MHz": 10.8, "highest_NQR_line_MHz": 5.78}, "S4": {"Vzz_1e21_V_per_m2": -7.07, "asymmetry": 0.47, "Vzz_axis": "towards a neighbouring Ta", "isotope": "33S", "quadrupole_coupling_size_MHz": 11.9, "highest_NQR_line_MHz": 6.15}}}, "ground_state": {"method": "r²SCAN", "program": "our DFT code", "energy_above_hull_meV_per_atom": 0, "magnetic_order": "none"}, "notes_on_the_results": {"notes": ["By Löwdin's projections, S2's p orbital along the axis of Vzz holds 1.42 electrons, and the two across it 1.53 each on average; S3's p orbital along the axis of Vzz holds 1.55 electrons, and the two across it 1.45 each on average; S4's p orbital along the axis of Vzz holds 1.56 electrons, and the two across it 1.45 each on average. These counts move charge from anions to cations, so they compare only between sites with like neighbours, and to about 0.03 electron. In our tests an imbalance of under 0.2 electron followed the gradient poorly.", "The gradient at Ni1 and Ni2 is less sure than the known error says. In our repeats of gradients over 0.3 × 10²¹ V/m² that passed our other checks, our DFT code's and VASP's sizes differed by over a quarter at 17 of 48 sites of Ni and 12 of 44 of Ir, against 4% of all others.", "The remaining notes are on the crystal's structure and ground state.", "At its size, the gap in r²SCAN is typically 20 to 40% too narrow, by our tests, and can be under half the real one."]}, "run_times": {"this_property": ["Our DFT code, r²SCAN single point with electric field gradients (26 atoms, 84 k-points): 15 s on 16 vCPUs (AMD EPYC).", "Our DFT code, r²SCAN single point (26 atoms, 84 k-points): 20 s on 16 vCPUs (AMD EPYC).", "Together these used 9.3 vCPU-minutes."]}}